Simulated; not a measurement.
{"material": "amorphous In₁₃S₆₆Te₂₁", "family": "infrared chalcogenide glasses", "design": {"base": "S", "second": "Te", "second_percent": 21, "third": "In", "third_percent": 13, "fourth": null, "fourth_percent": 0}, "nominal_atomic_percent": {"In": 13.0, "S": 66.0, "Te": 21.0}, "method": "One cell of this glass. A learned potential (a NEP) made a melt of about 100 atoms at 1400 K. The DFT code then cooled it on r²SCAN+rVV10's own forces, from 1200 to 300 K at 14 K/ps under 0.3 GPa, at Γ, with large-core PAW datasets, a cutoff of 300 eV, a smearing of 0.15 eV, steps of 7 fs and a loose convergence of the electrons. It then relaxed the atoms and the volume at 0 K, with its usual datasets. One cell's values scatter about the glass's. The load was chosen to bring six trial glasses near their measured densities when a learned potential cooled them. So fast a quench leaves more disorder than a real glass has, and the composition may really crystallise or unmix. The DFT code calculated the cells in r²SCAN+rVV10 at Γ, without spin. A cell counts as relaxed if no force is over 0.15 eV/Å. A learned potential proposes how the ions follow a strain or a field, and directions in which it slides are pinned. That can leave one cell's modulus a fifth too high. The moduli are Voigt's averages, an upper bound. Neighbours are counted within 0.4 Å of the sum of their covalent radii but not across four-membered rings, and their means are over the atoms. The mean bond length averages each kind of bond's median. The formation energy is from the elements' crystals, in the same build and at the same cutoff but on their own k-meshes, with no correction. The electrons' responses are plain r²SCAN's. ε∞ and the Born charges are by perturbation theory, on a shifted 2×2×2 mesh. The spectrum is the DFT code's, of independent electrons on a 2×2×2 mesh, with the empty bands raised by HSE06's shift. Tauc's line is fitted where α is 100,000 to 400,000 per cm. The index is at 1550 nm, from that spectrum alone. The index leaves out the defects' absorption, below the Tauc gap or under 0.25 eV in r²SCAN. From that cut up to the foot of the range of Tauc's fit, or to 0.2 eV above the cut if that is higher, ε₂ is capped by a curve of Tauc's form, (1 − cut/E)², which is scaled to meet the spectrum there, so that ε₂ falls to zero with no step. That shape is a choice. The cut, and the share of ε₂ that the cap keeps, are the whole glass's. A nearly gapless cell's index can be a fifth from the others'. In plain r²SCAN this cell's gap is 0.48 eV at Γ, but 0.35 eV on the spectrum's mesh, so a gap at Γ overstates its band gap.", "check_against_measurements": "None of these values has been checked against measurements.", "atoms_in_the_cell": {"In": 12, "S": 65, "Te": 21}, "density_g_per_cm3": 3.742, "youngs_modulus_gpa": null, "mean_coordination": 2.571, "mean_bond_length_angstrom": 2.43, "formation_energy_ev_per_atom": -0.102, "static_dielectric_constant": 19.099, "refractive_index": 2.788, "tauc_gap_ev": 1.151, "bulk_modulus_gpa": null, "shear_modulus_gpa": null, "electronic_dielectric_constant": 9.008, "hse06_gap_between_levels_at_gamma_ev": 0.733, "failures": [], "structure_relaxed_by_dft": {"cubic_cell_side_angstrom": 13.968, "positions_angstrom": {"In": [[13.508, 8.331, 13.277], [5.904, 11.504, 12.497], [0.164, 1.868, 4.696], [6.776, 1.016, 0.456], [11.23, 5.95, 10.03], [7.726, 11.449, 5.728], [0.243, 0.143, 1.157], [13.807, 8.698, 9.865], [9.264, 12.735, 13.066], [3.178, 9.629, 11.363], [2.682, 1.367, 13.093], [10.94, 2.43, 8.583]], "S": [[7.229, 0.888, 4.278], [5.37, 8.519, 10.553], [4.021, 5.461, 11.465], [4.087, 4.305, 13.09], [11.885, 8.031, 11.365], [0.276, 9.373, 3.203], [8.503, 13.275, 1.478], [0.042, 13.585, 3.506], [10.313, 4.871, 7.648], [1.966, 3.189, 3.538], [2.253, 7.704, 9.663], [2.465, 13.848, 6.228], [6.162, 6.374, 5.294], [1.315, 6.182, 1.538], [11.969, 9.498, 0.866], [9.912, 9.55, 8.013], [0.769, 10.066, 11.887], [4.639, 0.37, 9.278], [4.856, 2.441, 12.488], [7.517, 6.313, 0.256], [13.439, 10.452, 8.1], [1.864, 13.048, 13.578], [4.491, 5.383, 7.948], [5.6, 7.851, 2.204], [0.553, 6.058, 13.588], [6.981, 9.782, 10.723], [10.225, 1.385, 11.889], [7.191, 10.735, 3.385], [4.443, 9.84, 13.751], [11.769, 13.705, 0.508], [10.836, 5.96, 2.306], [8.095, 10.503, 13.756], [8.367, 2.835, 0.889], [8.124, 9.336, 7.076], [10.714, 4.824, 13.239], [10.754, 11.85, 11.303], [10.862, 8.985, 4.269], [1.541, 2.524, 11.044], [8.34, 5.466, 7.554], [12.5, 3.778, 10.022], [0.794, 0.853, 6.876], [7.684, 5.2, 9.471], [13.626, 9.332, 6.414], [8.335, 9.162, 12.203], [5.407, 12.298, 6.235], [7.006, 13.719, 12.246], [10.769, 6.534, 0.268], [4.931, 1.613, 7.778], [0.932, 2.485, 0.578], [2.872, 10.905, 8.312], [9.213, 1.41, 10.138], [13.652, 4.201, 6.336], [8.816, 6.534, 10.539], [4.679, 1.412, 1.648], [8.684, 12.952, 7.514], [5.191, 7.034, 6.97], [7.001, 2.107, 7.793], [12.565, 0.321, 9.194], [2.868, 10.111, 6.496], [11.859, 12.137, 5.733], [13.043, 6.749, 8.389], [13.214, 10.655, 1.978], [3.913, 12.035, 11.072], [12.278, 2.698, 3.094], [11.094, 1.489, 6.239]], "Te": [[10.716, 11.961, 8.005], [1.722, 5.4, 10.426], [8.099, 4.482, 13.085], [2.024, 8.501, 1.729], [4.946, 0.283, 3.775], [5.028, 9.775, 3.506], [7.177, 2.942, 5.573], [10.335, 12.07, 3.963], [10.419, 3.101, 4.621], [9.3, 7.383, 3.468], [10.434, 0.737, 2.388], [2.046, 5.297, 7.136], [3.422, 3.628, 5.345], [11.767, 7.684, 6.367], [13.473, 2.873, 12.281], [3.596, 11.417, 1.445], [12.247, 13.826, 11.456], [4.515, 6.027, 3.53], [13.376, 5.88, 4.703], [5.155, 11.942, 8.607], [1.73, 11.905, 4.94]]}}, "notes_on_the_results": {"why_null": "Values of youngs_modulus_gpa, bulk_modulus_gpa and shear_modulus_gpa that aren't known to be sound are left out."}, "run_times": ["melt and quench on a learned NEP in LAMMPS, and an anneal on PET-MAD-S 1.6, of which only 4 hot melts are used here, 6 runs (98 to 102 atoms): 1,458 to 1,749 s each on 4 vCPUs (AMD EPYC).", "r²SCAN+rVV10 dynamics in the DFT code, for one of a quench's four stages, 16 runs (98 to 102 atoms): 299 to 393 s each on one H100.", "r²SCAN+rVV10 relaxation, 4 runs (98 to 102 atoms): 118 to 247 s each on 8 vCPUs (AMD EPYC, Intel Xeon).", "r²SCAN optical spectrum and HSE06 levels in the DFT code, 4 runs (98 to 102 atoms): 72 to 222 s each on 16 vCPUs (AMD EPYC, Intel Xeon).", "r²SCAN+rVV10 elastic constants in the DFT code, with the ions' moves proposed by the learned potential PET-MAD-S 1.6, 4 runs (98 to 102 atoms): 264 to 325 s each on 16 vCPUs (AMD EPYC, Intel Xeon).", "r²SCAN response to a field in the DFT code, 4 runs (98 to 102 atoms): 17 to 20 s each on one H100.", "r²SCAN+rVV10 force constants in the DFT code, along moves proposed by the learned potential PET-MAD-S 1.6, 4 runs (98 to 102 atoms): 143 to 293 s each on 16 vCPUs (Intel Xeon)."]}